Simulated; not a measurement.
{"formula": "KTl2CdCl5", "space_group": "Immm", "property": "spin–orbit splittings at the band edges", "method": {"name": "r²SCAN with spin–orbit coupling", "program": "dft", "known_error": "In our tests on 11 semiconductors with no atom heavier than tellurium, r²SCAN's split-off energies were typically 5% under the measured ones (in Carrier and Wei, arXiv:cond-mat/0403409), while its gaps are usually too narrow, and its spin splittings have had only one test against measurement (Sakano et al., arXiv:1205.3005)."}, "notes": ["The bands, and so the gap, were made self-consistent with spin–orbit coupling, with no atom moved.", "The crystal has an inversion, which with time reversal keeps every level twofold, so no band's spins are split.", "Coordinates of k are in the reciprocal axes of the conventional cell.", "The remaining notes are on the crystal's structure and ground state.", "Without spin–orbit coupling, the gap in r²SCAN+rVV10 of a halide of Tl or Pb is typically about 10% too narrow.", "With spin–orbit coupling a gap in r²SCAN+rVV10 is usually too narrow, so it needn't be nearer the real one than the gap without."], "structure": {"cell": {"a": 5.019, "b": 7.239, "c": 15.16}, "sites": [["K", "2a", 0, 0, 0], ["Tl", "4j", 0.5, 0, 0.2931], ["Cd", "2c", 0.5, 0.5, 0], ["Cl", "2d", 0.5, 0, 0.5], ["Cl", "8l", 0, 0.2536, 0.3762]], "relaxed_in": "r²SCAN+rVV10", "starting_structure": "a calculated one from the Alexandria database"}, "values": {"r²SCAN_gap_without_the_coupling_eV": 3.54, "r²SCAN_gap_with_the_coupling_eV": 3.4, "valence_top_at": "near k = (0, 0.29, 1)", "conduction_bottom_at": "zone-boundary point k = (0, 0, 1)", "valence_spin_splitting_meV": 0, "valence_spin_splitting_coefficient_α_eV_Å": 0, "conduction_spin_splitting_meV": 0, "conduction_spin_splitting_coefficient_α_eV_Å": 0}, "ground_state": {"method": "r²SCAN+rVV10", "program": "dft", "energy_above_hull_meV_per_atom": 69, "magnetic_order": "none"}, "notes_on_the_results": {"notes": ["Without the coupling, neither edge is a threefold level that lies clear of the other bands, so no split-off energy is given."]}, "run_times": {"this_property": ["r²SCAN single point, 2 runs (9 atoms): 9 s (48 k-points) and 14 s (135 k-points) on 4 vCPUs (Intel Xeon).", "r²SCAN single point with band energies, 2 runs (9 atoms, 48 k-points): 11 s (bands at 11 k-points) and 25 s (bands at 44 k-points) on 4 vCPUs (Intel Xeon).", "r²SCAN+SOC single point with band energies (9 atoms, 48 k-points, with a search for the band edges over many further k-points): 18 s on 16 vCPUs (Intel Xeon).", "Together these used 8.7 vCPU-minutes."]}}